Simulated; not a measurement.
{"formula": "TlPuSiS4", "space_group": "P-1", "property": "band gap", "method": {"name": "HSE06, without phonons or spin–orbit coupling", "program": "dft", "known_error": "We have no test on such magnets, and in our tests on four magnetic dioxides of actinides HSE06 missed the measured gap by 0.3 eV on average."}, "notes": ["The least direct gap is taken within one spin.", "Spin–orbit coupling, which is left out, splits a partly filled f shell, and may change this gap markedly.", "Coordinates of k are in the reciprocal axes of the conventional cell.", "The remaining notes are on the crystal's structure and ground state.", "A partly filled 5f shell has several states in r²SCAN, and a calculation can end in one that is up to 0.1 eV per atom above the lowest, with another gap and another ranking of the magnetic orders. An order of the 5f electrons can distort a crystal far more here than it really does: in our tests it strained a cubic one by 3.5%.", "r²SCAN puts the filled 5f levels of plutonium too high and the empty ones too low, so the real gap may be much wider than r²SCAN's.", "r²SCAN+rVV10 can choose the wrong magnetic order, or give one to a crystal that really has none."], "caution": "The crystal's structure or ground state is in some doubt; see the notes after the results.", "structure": {"cell": {"a": 6.473, "b": 6.574, "c": 8.565, "alpha": 89.39, "beta": 71.95, "gamma": 84.98}, "sites": [["Tl", "2i", 0.2355, 0.2483, 0.0652], ["Pu", "2i", 0.2647, 0.2872, 0.5524], ["Si", "2i", 0.2853, 0.7506, 0.3153], ["S", "2i", 0.0857, 0.7696, 0.1629], ["S", "2i", 0.0954, 0.7287, 0.5673], ["S", "2i", 0.4854, 0.5108, 0.7345], ["S", "2i", 0.4871, 0.9942, 0.2898]], "relaxed_in": "r²SCAN+rVV10", "starting_structure": "a calculated one from the Alexandria database"}, "values": {"band_gap_eV": 2.75, "gap_type": "indirect", "valence_top_at": "zone-boundary point k = (0, 0, 0.5)", "conduction_bottom_at": "Γ", "least_direct_gap_eV": 2.82, "least_direct_gap_at": "zone-boundary point k = (0, 0, 0.5)", "band_gap_with_spin_orbit_eV": null}, "ground_state": {"method": "r²SCAN+rVV10", "program": "dft", "energy_above_hull_meV_per_atom": 0, "band_gap_eV": 0.78, "band_gap_with_spin_orbit_eV": 0.61, "magnetic_order": "ferromagnetic", "kind_of_order_is_decided_in_this_method": false}, "notes_on_the_results": {"notes": ["Both edges belong to the majority spin.", "HSE06 with spin–orbit coupling isn't set up here for magnets. The change that the coupling makes in r²SCAN+rVV10 would leave a gap of 2.57 eV, but what it does to this partly filled shell there needn't hold in HSE06.", "The remaining notes are on the crystal's structure and ground state.", "The crystal's relaxation began in space group P2_1/m with 14 atoms in the primitive cell, and didn't keep that symmetry.", "One compound that might be among its lowest competing phases, Pu₄Si₃S₁₂ (structure by analogy, space group R3c, with 38 atoms in its primitive cell), went uncalculated, so the energy above the hull may be too low.", "The ground state's moments on plutonium are the spins alone, without the orbital moments that spin–orbit coupling brings. The real moments on plutonium, and their order, may be quite different, or they may vanish.", "The magnetic order is undecided, since an order that lay near or below parallel spins in rougher runs has no final run on this structure."]}, "run_times": {"this_property": ["HSE06 single point with band energies, 2 runs (14 atoms, 24 k-points, bands at 5 k-points, spin-polarised): 11 min each on 16 vCPUs (Intel Xeon).", "PBEsol+U single point, 2 runs (14 atoms, 12 k-points, spin-polarised): 21 to 50 s each on 4 vCPUs (Intel Xeon).", "PBEsol+U search for the lowest filling of the orbitals (14 atoms, 12 k-points, spin-polarised, light settings): 92 s on 4 vCPUs (Intel Xeon).", "Together these used 6.0 vCPU-hours."]}}